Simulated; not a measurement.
{"formula": "Ag3SiF7", "space_group": "Cm", "property": "piezoelectric response", "method": {"name": "r²SCAN, from the Berry phases and stresses of strained cells, the Born charges and the vibrations at Γ, at 0 K", "program": "dft", "known_error": "In our tests of r²SCAN on three crystals like wurtzite, d₃₃ was 2 to 20% from the measured one, and a soft crystal's coefficients, or those whose electrons' and atoms' parts largely cancel, can be much further off."}, "notes": ["The coefficients are the independent ones of one domain, in Voigt's notation, with x along a and y in the plane of a and b. e is for a held strain, and d for a free crystal. Both change sign in the inverted crystal.", "The remaining notes are on the crystal's structure and ground state.", "r²SCAN puts Cu's and Ag's filled d levels too high, so such a compound's gap is typically 1 to 2 eV too narrow, and can close."], "caution": "Some of these results are doubtful; see the notes after them.", "values": {"largest_longitudinal_e_C_per_m2": 0.74, "largest_longitudinal_d_pC_per_N": null, "largest_shear_d_pC_per_N": null, "size_of_hydrostatic_d_pC_per_N": null, "largest_longitudinal_g_mV_m_per_N": 512, "largest_thickness_coupling_k2_percent": 11.1, "largest_shear_thickness_coupling_k2_percent": 49.5, "largest_clamped_film_e31f_C_per_m2": 1.5, "largest_harvesting_figure_GPa": 19.3, "e_C_per_m2": {"e11": -0.73, "e12": -0.62, "e13": 0.63, "e15": -0.03, "e24": -0.05, "e26": -0.28, "e31": -0.01, "e32": -0.17, "e33": -0.35, "e35": 0.25}, "d_pC_per_N": null, "elastic_constants_GPa": {"C11": 43.5, "C12": 30.5, "C13": 47.8, "C22": 64.2, "C23": 51.1, "C33": 77.8, "C44": 20.1, "C55": 12.7, "C66": 12.8, "C15": 0.4, "C25": -8.5, "C35": 3.1, "C46": -9.8}}, "structure": {"cell": {"a": 7.152, "b": 7.198, "c": 5.945, "beta": 111.52}, "sites": [["Ag", "2a", 0, 0, 0], ["Ag", "4b", 0.0599, 0.2254, 0.4437], ["Si", "2a", 0.5027, 0, 0.9668], ["F", "2a", -0.0767, 0, 0.5881], ["F", "2a", 0.3993, 0, 0.1877], ["F", "2a", 0.6093, 0, 0.7573], ["F", "4b", 0.168, 0.3337, 0.1284], ["F", "4b", 0.3427, 0.1677, 0.8193]], "relaxed_in": "r²SCAN", "starting_structure": "a calculated one from the Alexandria database"}, "ground_state": {"method": "r²SCAN", "program": "dft", "energy_above_hull_meV_per_atom": 26, "magnetic_order": "none"}, "notes_on_the_results": {"notes": ["The longitudinal e is largest in size along (x, y, z) = (0.94, 0.34, 0.00), at −0.74 C/m². Of that, +0.01 comes from the electrons with the atoms held, and −0.75 from the atoms' shifts.", "A plate's most nearly longitudinal thickness vibration has a coupling k² of up to 11.1%, with the plate's normal along a. Along it, the static permittivity with the cell held is 11.2, and the stiffness against stretching is 43 GPa. A shear thickness vibration's k² is up to 49.5%, with the normal along (x, y, z) = (−0.83, 0.00, 0.56). Its motion is along (x, y, z) = (0.69, 0.00, 0.72), with an e of 0.67 C/m² in size and a stiffness at zero field of 5.0 GPa. The static permittivity along that normal is 10.5.", "In a film that its substrate holds in the plane, the transverse coefficient e₃₁,f, which is the charge on its faces for a stretch in the plane, is up to 1.50 C/m² in size, with the film's normal along (x, y, z) = (−0.99, 0.00, 0.16). With that normal, e₃₁,f is −1.50 C/m² for a stretch along (x, y, z) = (0.16, 0.00, 0.99), against +0.36 for one across that. Of the −1.50, +0.06 comes from the electrons with the atoms held, and −1.56 from the atoms' shifts. The harvesting figure e₃₁,f²/ε is up to 19.3 GPa, with the normal along (x, y, z) = (−1.00, 0.00, 0.08), where e₃₁,f is 1.49 C/m² in size and the film's relative permittivity is 12.9.", "The strain coefficients d are too unsure to count one by one, since together they would change by more than a quarter with C₁₁, C₂₂, … C₆₆ each 1 GPa stiffer and the vibrations stiffer by their likely error. Most of that change comes from the vibrations, the lowest of which is at 42 cm⁻¹. So stiffened, the largest longitudinal d would be 54.5 pC/N and the largest shear coefficient would be 118 pC/N. A plate's largest voltage coefficient g is less sensitive, and is 512 mV m/N in size, with the field along (x, y, z) = (−0.26, 0.00, 0.96). The hydrostatic coefficient is too unsure to count as a result, since a small error in the forces would change it by more than a quarter.", "Those oversensitive figures came out as follows: the largest longitudinal d 92.2 pC/N, the largest shear coefficient 203.9 pC/N and the hydrostatic coefficient 44.8 pC/N.", "The remaining notes are on the crystal's structure and ground state.", "The crystal's relaxation moved far from the starting structure."]}, "run_times": {"this_property": ["r²SCAN DFPT Γ-point phonons, permittivity and Born charges with their ground state (11 atoms, 96 k-points, further k-points of its own for the field's response): 48 s on 16 vCPUs (AMD EPYC).", "r²SCAN single point with Berry-phase polarisation, 5 runs (11 atoms, 294 k-points): 18 to 25 s each on 4 vCPUs (AMD EPYC), summing to 1.7 min.", "r²SCAN single point with Berry-phase polarisation, 4 runs (11 atoms, 294 k-points): 12 to 17 s each on 16 vCPUs (AMD EPYC), summing to 59 s.", "Together these used 35 vCPU-minutes."]}}